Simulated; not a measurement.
{"formula": "Ba2SrAl2Sn2", "space_group": "Immm", "property": "orbital make-up of the electronic states", "method": {"name": "r²SCAN, with Löwdin's projections of the states", "program": "our DFT code", "known_error": "In our tests on 61 crystals, our DFT code and VASP agreed within 0.05 eV on a centre and 1 point on a share nine times in ten, but another choice of orbitals often changes a share by 10 to 60% of itself, and typically moves a centre by 0.1 eV, or by 0.3 for an early metal's d and 0.7 for a metal's p."}, "notes": ["Our DFT code projects the states on free atoms' orbitals, made orthogonal by Löwdin's method, and our own script averages over energy, so counts and shares are approximate.", "A shell's centre is the mean energy of the middle 80% of its filled states, over all its element's atoms, and its marks are the means around their 10% and 90% points. Its count includes its share of the bonds, so a formally empty shell has one too.", "Energies are from the Fermi level, and states are counted down to −17 eV. A shell may have gaps between its marks, so its centre is a mean and needn't be a level. Weight in a distant band can pull a mark far out, and the centre too.", "Densities of states are of both spins, and are converged to about 5%, except beside narrow peaks and in dips. Those at the Fermi level are averaged over about 0.1 eV, so beside a steep edge they take in its tail.", "The rest of the states lies in shells that aren't named, such as most elements' outer s, or in no orbital, as between the atoms. Most metals' empty p shells aren't projected on, so their neighbours' counts and shares take in part of that weight.", "The empty d shells of Ba and Sr are projected on for the shares, and not for the counts.", "The d shells of Ba and Sr are wide enough to take in part of the neighbours' states, so their weight at the Fermi level can be too high.", "These states are calculated without spin–orbit coupling, which would split Ba 5p and Sn 5p."], "structure": {"cell": {"a": 4.579, "b": 5.137, "c": 20.676}, "sites": [["Ba", "4i", 0, 0, 0.1818], ["Sr", "2b", 0, 0.5, 0.5], ["Al", "4j", 0.5, 0, 0.4394], ["Sn", "4i", 0, 0, 0.3664]], "relaxed_in": "r²SCAN", "starting_structure": "a calculated one from the Open Quantum Materials Database"}, "values": {"filled_shells": {"Ba 5p": {"electrons_per_atom": 6.0, "centre_eV": -14.31, "lower_mark_eV": -14.5, "upper_mark_eV": -14.2}, "Al 3p": {"electrons_per_atom": 2.6, "centre_eV": -2.52, "lower_mark_eV": -7.0, "upper_mark_eV": -0.7}, "Sn 5s": {"electrons_per_atom": 1.5, "centre_eV": -7.37, "lower_mark_eV": -8.3, "upper_mark_eV": -4.1}, "Sn 5p": {"electrons_per_atom": 3.7, "centre_eV": -1.92, "lower_mark_eV": -4.5, "upper_mark_eV": -0.9}}, "states_at_the_fermi_level_per_eV_per_atom": 0.31, "mean_states_per_eV_per_atom_in_ranges_from_the_fermi_level": {"−1.5 to 0 eV": 0.55, "−0.3 to 0 eV": 0.27, "0 to 0.3 eV": 0.34, "0 to 1.5 eV": 0.6}, "shares_at_the_fermi_level_percent": {"Ba 5d": 41, "Al 3p": 20, "Sr 4d": 20, "Sn 5p": 11, "the rest": 9}, "states_at_the_fermi_level_per_eV_per_atom_of_its_element": {"Ba 5d": 0.45, "Sr 4d": 0.43, "Al 3p": 0.22, "Sn 5s": 0.005, "Sn 5p": 0.12}}, "ground_state": {"method": "r²SCAN", "program": "our DFT code", "energy_above_hull_meV_per_atom": 19, "magnetic_order": "none"}, "notes_on_the_results": {"notes": ["Within 1.5 eV of the Fermi level the density of states, per eV and atom and averaged over about 0.1 eV, is highest (1.13) at +0.60 eV. It stays above half of that from +0.33 to +0.88 eV. Within 1.5 eV of the Fermi level it is lowest (0.16) at −0.35 eV."]}, "run_times": {"this_property": ["Our DFT code, r²SCAN single point with density of states, 2 runs (7 atoms, 8×8×8 k-mesh, 15×15×15 k-mesh for the density of states): 31 to 35 s each on 16 vCPUs (AMD EPYC).", "Of these, the runs added for the analysis of the shells (methods run: r²SCAN) used 9.3 vCPU-minutes.", "Of these, the runs added for the analysis of the Fermi level (methods run: r²SCAN) used 8.3 vCPU-minutes.", "A calculation may also rest on runs that weren't added for it."]}}